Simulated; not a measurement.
{"formula": "Y2PdZn3Ga4", "space_group": "P-4m2", "property": "Bader charges", "method": {"name": "r²SCAN, with Bader's analysis of the density", "program": "our DFT code", "known_error": "In our tests on over 100 crystals, our DFT code's and VASP's mean charges of an element differed by 0.01 e in the median, and by about 0.3 e at most, in perchlorates, where our DFT code's match a calculation with all the electrons."}, "notes": ["Sites are numbered by element in the order of the structure's list, and are given only where an element's atoms differ by 0.05 e or more.", "A Bader charge is not an oxidation state: in a salt it's usually smaller, and in an alloy it also counts how the atoms share the space.", "Our own script averages the atoms' charges, and gives any maximum of the density on a bond between two like atoms of a non-metal or metalloid to those atoms.", "Electrons between the atoms, as in an electride, count as an atom's unless the density has a maximum there."], "structure": {"cell": {"a": 4.127, "c": 10.569}, "sites": [["Y", "2g", 0, 0.5, 0.2489], ["Pd", "1a", 0, 0, 0], ["Zn", "1b", 0.5, 0.5, 0], ["Zn", "2g", 0, 0.5, 0.6384], ["Ga", "1c", 0.5, 0.5, 0.5], ["Ga", "1d", 0, 0, 0.5], ["Ga", "2g", 0, 0.5, 0.8651]], "relaxed_in": "r²SCAN", "starting_structure": "a calculated one from the Alexandria database"}, "values": {"mean_charges_e": {"Y": 1.69, "Pd": -0.94, "Zn": -0.36, "Ga": -0.34}, "charges_of_unlike_sites_e": {"Zn1": -0.06, "Zn2": -0.52, "Ga1": -0.3, "Ga2": -0.3, "Ga3": -0.37}, "mean_basin_volumes_Å3": {"Y": 16.6, "Pd": 21.3, "Zn": 17.0, "Ga": 18.6}}, "ground_state": {"method": "r²SCAN", "program": "our DFT code", "energy_above_hull_meV_per_atom": 40, "magnetic_order": "none"}, "run_times": {"this_property": ["Our DFT code, r²SCAN single point with Bader charges (10 atoms, 486 k-points): 43 s on 4 vCPUs (AMD EPYC)."]}}